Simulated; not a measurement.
{"property": "core-level binding energies and their shifts (XPS)", "surface": "Ru(0001), with a full layer of H in fcc hollows", "species": "C2H2 (acetylene), adsorbed whole. 2 of its C are each bonded to 2 Ru of the surface. Within the slab 1 Ru–H bond opened and 1 Ru–H bond formed.", "structure_from": "r²SCAN+rVV10 in our DFT code relaxed it, after a search with a learned potential. It's the lowest structure found in which the adsorbate stays whole, but the search also met a lower product of a reaction. In that functional it lies at -1.13 eV from the clean slab and the free adsorbate.", "series": ["Core levels after adsorption of the C2 hydrocarbons on Ru(0001), with a full layer of H in fcc hollows, changing the order of the C–C bond", "Core levels after adsorption of C2H2 on Ru(0001), changing how the surface is ended"], "slab": "The slab was cut from the bulk crystal, with 4 atomic layers. The lowest 2 are held at the bulk's places. Here its cell has 64 Ru, 18 H and 2 C in all, on 1.01 nm², which makes 0.99 of the added species per nm².", "definition": "A binding energy is the energy that takes one electron out of that atom's core shell, with the other electrons relaxed and the nuclei held, as in the main line of an X-ray photoelectron spectrum (XPS). It counts from the Fermi level. For a shift from a gas, the clean face's work function is added. A shift is this line less the other, so that a positive one is a higher binding energy. Its initial-state part is the change in the depth of the shell's Kohn–Sham level without a hole, and its final-state part is the rest, which is negative where the hole is better screened. Satellites, multiplets and vibrations are left out.", "method": "Plane-wave PAW DFT in VASP 6.6.1, in r²SCAN, RPBE and PBEsol, all on that one structure, with a cutoff of 450 eV, real-space projectors, Gaussian smearing of 0.15 eV, a shifted 3×3 mesh, and the Coulomb kernel cut off across the vacuum. The PAW files are Ru, H and C. Each energy is the difference of two self-consistent total energies, with and without the hole (ΔSCF). The hole is spherical and has no spin, and the rest of the core is frozen. The runs have no spin. The electron goes to the Fermi level. Our own classical correction, for a charge and its mirror image with the calculated dipole, takes out the repulsion of the hole's periodic images. Charges are Bader's, from critic2, and count the hole's own. They're only a rough guide to a shift, since a hole makes its atom's basin swell, and the border between two atoms of one element moves easily. So a species' gain of Bader electrons overstates what the hole draws from the slab, most of all where its atom is bonded to the surface. A bond here is a distance within about 0.4 Å of the sum of two covalent radii.", "scale": "The calculation gives only differences, so each functional is made to match one measured line of each element, which no shift depends on: C 1s at 290.84 eV in CH4 gas (as given by Wang and Chong, 2025); Ru 3d5/2 at 280 eV from the Fermi level in ruthenium (as given by the X-Ray Data Booklet).", "known_errors": "Our lab check was on faces of metals, clean and with atoms or small molecules. r²SCAN missed 19 measured shifts of the substrate's own top atoms by 0.07 eV on average, or 20% of their mean size (RPBE by 0.06 eV and PBEsol by 0.06 eV), and by 0.1 at most, and had the right sign in 15 of the 15 of 0.2 eV or more. It missed 34 binding energies by 0.20 eV on average, or 0.05% (RPBE by 0.26 eV and PBEsol by 0.27 eV), and by 0.7 at most. In a change of those from one species or surface to another it missed by 0.29 eV, or 23% of the changes' mean size. That met our own marks. On the molecules by which we chose the PAW files, r²SCAN's shifts differed on average from those of all-electron PySCF, whose whole core relaxes, by 0.05 eV for C (1%; 10 molecules; 0.03 eV in the final-state part alone) and 0.34 eV for Ru (5%; 3 molecules; 0.07 eV in the final-state part alone). In tests on Al, Cu or Ru, a line moved by 0.02 eV on average and 0.07 at most with the holes twice as far apart, at the same coverage (6 holes, in PBEsol); by 0.01 eV on average and 0.02 at most with a finer k-mesh (6 holes, in PBEsol); by 0.04 eV on average and 0.14 at most with a cutoff of 600 eV and exact projectors (6 holes, in r²SCAN). At the top of a tall species the holes' distance moved one by 0.11 eV. No thicker slab of a metal was tested. No shift of a surface species from a free molecule was checked against measurements, and such a one also has the error of the face's vacuum level. The lines are for this coverage, and include the field of the species in the other cells. In three PBEsol tests outside metals, a quarter of the coverage moved a line by 0.14 to 0.37 eV, or 14 to 27% of the species' change to the vacuum level. A line also depends on its structure: bonds 0.02 Å shorter moved one molecule's Hf 4f by 0.22 eV.", "substrate": {"about": "Its own lines are of a hole in a supercell of 96 atoms of the bulk crystal, at the slab's calculated lattice. The scales' crystals have lattices of their own, so even a pure metal's line can differ a little from the one that sets its scale.", "binding_energy_eV": {"Ru 3d5/2": {"r²SCAN": 279.99, "RPBE": 280.0, "PBEsol": 279.99}}, "clean_face's_work_function_eV": {"r²SCAN": 5.0, "RPBE": 4.84, "PBEsol": 5.03}, "work_function_with_the_species_in_r²SCAN_eV": 4.59}, "lines": [{"line": "C 1s", "atom": "C1", "which_is": "C in C2H2, bonded to H and C, and to 2 Ru of the surface", "atoms_like_it_with_itself": 2, "bond_lengths_ang": {"H": [1.09], "C": [1.38], "surface Ru": [2.05, 2.2]}, "height_over_the_clean_face's_outermost_heavy_atom_ang": 1.8, "binding_energy_eV": {"r²SCAN": 283.5, "RPBE": 283.58, "PBEsol": 283.73}, "shifts": [{"from": "free C2H2's C bonded to H and C", "eV": {"r²SCAN": -2.86, "RPBE": -2.88, "PBEsol": -2.71}, "initial-state_part_in_r²SCAN_eV": 1.45, "final-state_part_in_r²SCAN_eV": -4.31}], "in_r²SCAN": {"bader_charge_without_and_with_the_hole_e": [-0.27, -1.17], "species'_gain_of_bader_electrons_with_the_hole": 0.99, "correction_for_the_hole's_images_already_included_eV": -0.01}}, {"line": "Ru 3d5/2", "atom": "Ru2", "which_is": "surface Ru bonded to 2 H and 9 Ru, and to 2 C of the species", "atoms_like_it_with_itself": 1, "bond_lengths_ang": {"H": [1.82, 1.82], "Ru": "2.65 to 2.77", "species C": [2.2, 2.2]}, "height_over_the_clean_face's_outermost_heavy_atom_ang": 0.2, "binding_energy_eV": {"r²SCAN": 280.04, "RPBE": 280.05, "PBEsol": 280.02}, "shifts": [{"from": "the substrate's own line", "eV": {"r²SCAN": 0.05, "RPBE": 0.06, "PBEsol": 0.03}, "initial-state_part_in_r²SCAN_eV": 0.01, "final-state_part_in_r²SCAN_eV": 0.04}], "in_r²SCAN": {"bader_charge_without_and_with_the_hole_e": [0.25, -0.08], "correction_for_the_hole's_images_already_included_eV": 0.0}}, {"line": "Ru 3d5/2", "atom": "Ru3", "which_is": "surface Ru bonded to 3 H and 9 Ru, and to C of the species", "atoms_like_it_with_itself": 2, "bond_lengths_ang": {"H": [1.76, 1.81, 1.85], "Ru": "2.65 to 2.81", "species C": [2.05]}, "height_over_the_clean_face's_outermost_heavy_atom_ang": 0.1, "binding_energy_eV": {"r²SCAN": 279.95, "RPBE": 279.96, "PBEsol": 279.91}, "shifts": [{"from": "the substrate's own line", "eV": {"r²SCAN": -0.05, "RPBE": -0.04, "PBEsol": -0.09}, "initial-state_part_in_r²SCAN_eV": -0.11, "final-state_part_in_r²SCAN_eV": 0.06}], "in_r²SCAN": {"bader_charge_without_and_with_the_hole_e": [0.27, -0.08], "correction_for_the_hole's_images_already_included_eV": 0.0}}], "agreement_of_the_functionals": {"shifts_whose_sign_they_agree_on": 1, "shifts_whose_sign_they_disagree_on": 0, "other_shifts_within_0.1_eV_of_zero_in_one_or_more": 2, "their_mean_span": "0.08 eV, or 8% of the shifts' mean size"}, "clean_face's_top_atoms'_binding_energies_in_r²SCAN_eV": ["Ru bonded to 3 H and 9 Ru, 0.0 Å deep: 279.77", "Ru bonded to 12 Ru, 2.1 Å deep: 280.10"], "structure": {"about": "In Å, with z along the outward normal. The atoms with lines are numbered, and the rest of the species and the slab's nearest atoms follow.", "cell_ang": [[10.788, 0.0, 0.0], [-5.394, 9.343, 0.0], [0.0, 0.0, 19.0]], "atoms": ["C1 0.00 0.00 0.00", "Ru2 0.69 -1.29 -1.64", "Ru3 -0.70 0.97 -1.66", "C 1.38 0.00 0.00", "H 2.00 -0.38 0.81", "H -0.62 -0.38 0.81", "H 0.70 1.82 -1.02", "H -2.13 0.27 -0.81", "H -0.65 -2.18 -0.79", "H 2.02 -2.19 -0.79", "H -0.87 2.56 -0.73", "Ru 2.08 0.97 -1.66", "H 3.51 0.27 -0.81", "Ru -0.65 -0.53 -3.90", "Ru -2.05 -1.36 -1.83", "Ru -3.39 1.02 -1.84", "Ru 2.03 -0.53 -3.90", "Ru -2.03 3.36 -1.82", "Ru 3.42 -1.35 -1.83", "Ru -2.02 1.80 -3.94", "Ru 0.69 1.79 -3.91", "Ru 2.05 -3.68 -1.83", "Ru -0.67 -3.68 -1.82", "Ru 0.68 -2.88 -3.91", "H 2.26 2.55 -0.72", "Ru 0.69 3.41 -1.80", "H -3.38 2.58 -0.79", "H 0.70 -4.45 -0.79"]}, "run_times": ["the ground state of a slab in VASP, in PBEsol and then RPBE and then r²SCAN (84 atoms): 1,214 s on 16 vCPUs (Intel Xeon).", "a core hole of a slab in VASP, in PBEsol and then RPBE and then r²SCAN, 3 runs (84 atoms): 1,142 to 1,332 s each on 16 vCPUs (AMD EPYC, Intel Xeon)."]}